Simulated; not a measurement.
{"formula": "SrCu2(BO3)2", "space_group": "I4/mcm", "property": "surface energy and band edges", "of": {"face": "(1 1 2)", "termination": "B, with 2 O at 0.35 Å and Cu at 1.07 Å beneath it as cut"}, "method": {"name": "r²SCAN on a slab", "program": "dft"}, "notes": ["The cut isn't flat, but goes round some atoms.", "The cut breaks 8.7 Sr–O (2.63 Å) and 2.2 B–O (1.36 Å) bonds per nm², for the two new faces together.", "The slab is bare and stoichiometric. A learned potential (PET-OMat) chose its cut and starting positions, from which r²SCAN relaxed it.", "The remaining notes are on the crystal's structure and ground state.", "A non-collinear magnetic order, of which none was calculated, may be lower.", "r²SCAN can choose the wrong magnetic order, or give one to a crystal that really has none."], "caution": "Some of these results are doubtful; see the notes after them.", "structure": {"cell": {"a": 9.018, "c": 6.652}, "sites": [["Sr", "4a", 0, 0, 0.25], ["Cu", "8h", 0.1146, 0.6146, 0], ["B", "8h", 0.2959, 0.7959, 0], ["O", "8h", 0.4026, 0.9026, 0], ["O", "16k", 0.1461, 0.8276, 0]], "relaxed_in": "r²SCAN", "starting_structure": "a measured one from the Crystallography Open Database", "slab": {"atoms": 88, "thickness_A": 11.8, "surface_cell": {"a": 7.19, "b": 12.75, "gamma": 90.0}}}, "values": {"surface_energy_J_per_m2": null, "ionisation_energy_eV": null, "electron_affinity_eV": null}, "ground_state": {"method": "r²SCAN", "program": "dft", "energy_above_hull_meV_per_atom": 35, "magnetic_order": "antiferromagnetic"}, "notes_on_the_results": {"notes": ["Those differ slightly, which adds to the error of any difference between the runs, and can by itself fail a check.", "More than 3.5 Å below the face, neighbouring atoms move 0.5 Å against each other as the slab relaxes, so it may no longer be a piece of this crystal. So its figures are unreliable, and none is given as a value.", "The remaining notes are on the crystal's structure and ground state.", "Without a U, the gap in r²SCAN of a compound with moments on an open d shell can be several times too narrow."], "on_the_method": {"known_error": "None applies, since it gives no value."}}, "run_times": {"this_property": ["The learned potential PET-OMat, first guess at the structure, which DFT may not use (22 atoms): 12 s on 4 vCPUs (AMD EPYC).", "The learned potential PET-OMat, screening and relaxations of candidate slabs, 4 runs: from 2.4 min (at most 96 atoms, 1 face) to 8.0 min (at most 200 atoms, 5 faces) on 16 vCPUs (AMD EPYC), summing to 21 min.", "r²SCAN relaxation in a fixed cell, 6 runs (spin-polarised, cell with vacuum): from 75 s (88 atoms, 4 k-points, 6 steps) to 8.8 min (132 atoms, 8 k-points, 8 steps) on 16 vCPUs (Intel Xeon), summing to 26 min.", "r²SCAN single point, 13 runs (spin-polarised): from 24 s (22 atoms, 72 k-points) to 11 min (132 atoms, 12 k-points, cell with vacuum) on 16 vCPUs, summing to 37 min.", "r²SCAN single point with band energies, 3 runs (spin-polarised, cell with vacuum): from 3.1 min (66 atoms, 16 k-points, bands at 20 k-points) to 19 min (132 atoms, 12 k-points, bands at 17 k-points) on 16 vCPUs (Intel Xeon), summing to 31 min.", "r²SCAN single point with band energies (22 atoms, 45 k-points, bands at 1 k-point, spin-polarised): 30 s on 4 vCPUs (Intel Xeon).", "HSE06 single point with band energies (22 atoms, 45 k-points, bands at 2 k-points, spin-polarised): 1.8 min on 16 vCPUs (AMD EPYC).", "HSE06 single point, 3 runs (spin-polarised, cell with vacuum): from 6.3 min (44 atoms, 9 k-points) to 31 min (88 atoms, 6 k-points) on 16 vCPUs (Intel Xeon), summing to 47 min.", "r²SCAN relaxation in a fixed cell, with its SCF unconverged (88 atoms, 6 k-points, spin-polarised, cell with vacuum): 46 min on 16 vCPUs (Intel Xeon).", "r²SCAN relaxation in a fixed cell (88 atoms, 6 k-points, spin-polarised, cell with vacuum, 9 steps): 2.0 h on 32 vCPUs (Intel Xeon).", "Together these used 121 vCPU-hours.", "These runs were for 4 cuts of its faces together."]}}